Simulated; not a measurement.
{"formula": "Y2NiRuAl", "space_group": "Imm2", "property": "electric field gradients and quadrupole couplings", "method": {"name": "r²SCAN", "program": "our DFT code", "known_error": "In our tests on 74 crystals, 83 quadrupole couplings of various elements lay typically 10% from the measured ones, and within 25% four times in five, though small ones can be far off."}, "notes": ["The gradients are for atoms at rest. Vzz is the tensor's principal value of largest size. A coupling is the size of eQVzz/h, for the isotope's tabulated quadrupole moment Q (Stone, IAEA, INDC(NDS)-0833, 2021).", "The gradient at Ni is less sure than the known error says. In our repeats of gradients over 0.3 × 10²¹ V/m² that passed our other checks, our DFT code's and VASP's sizes differed by over a quarter at 17 of 48 sites of Ni and 12 of 44 of Ir, against 4% of all others."], "caution": "Some of these results are doubtful; see the notes after them.", "structure": {"cell": {"a": 4.064, "b": 8.462, "c": 5.64}, "sites": [["Y", "4d", 0, 0.2997, 0], ["Ni", "2a", 0, 0, 0.2506], ["Ru", "2a", 0, 0, 0.7257], ["Al", "2b", 0, 0.5, 0.4953]], "relaxed_in": "r²SCAN", "starting_structure": "a calculated one from the Open Quantum Materials Database"}, "values": {"sites": {"Y": {"Vzz_1e21_V_per_m2": -6.39, "asymmetry": 0.71}, "Ni": {"Vzz_1e21_V_per_m2": -6.26, "asymmetry": 0.76, "isotope": "61Ni", "quadrupole_coupling_size_MHz": 24.5, "highest_NQR_line_MHz": 13.4}, "Ru": {"Vzz_1e21_V_per_m2": -12.6, "asymmetry": 0.59, "isotope": "101Ru", "quadrupole_coupling_size_MHz": 140, "highest_NQR_line_MHz": 39.7}, "Al": {"Vzz_1e21_V_per_m2": 3.67, "asymmetry": 0.54, "Vzz_axis": "along b", "isotope": "27Al", "quadrupole_coupling_size_MHz": 13.0, "highest_NQR_line_MHz": 3.71}}}, "ground_state": {"method": "r²SCAN", "program": "our DFT code", "energy_above_hull_meV_per_atom": 0, "magnetic_order": "none"}, "notes_on_the_results": {"notes": ["By Löwdin's projections, Al's p orbital along the axis of Vzz holds 0.74 electrons, and the two across it 0.84 each on average. These counts move charge from anions to cations, so they compare only between sites with like neighbours, and to about 0.03 electron. In our tests an imbalance of under 0.2 electron followed the gradient poorly.", "At Y, Ni and Ru, a coarser mesh of k-points may change the gradient by up to a quarter, or by 0.04 × 10²¹ V/m² where it is small."]}, "run_times": {"this_property": ["Our DFT code, r²SCAN single point with electric field gradients (5 atoms, 4,000 k-points): 17 s on 16 vCPUs (AMD EPYC).", "Our DFT code, r²SCAN single point with electric field gradients (5 atoms, 1,944 k-points): 42 s on 4 vCPUs (AMD EPYC).", "Our DFT code, r²SCAN single point (5 atoms, 864 k-points): 23 s on 4 vCPUs (AMD EPYC).", "Together these used 8.9 vCPU-minutes."]}}